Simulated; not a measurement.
{"formula": "Ag2AuGa", "space_group": "P4/mmm", "property": "optical response and colour of a metal", "method": {"name": "r²SCAN", "program": "dft", "known_error": "In our tests on 21 metals, its reflectance near 633 nm missed the measured one by 4 percentage points in the median, but by 19 to 28 in copper, TiN and AuAl₂, and in an earlier test by 38 in VN."}, "notes": ["The spectrum is that of independent particles, without local fields or spin–orbit coupling. The free electrons' damping isn't calculated, but taken as 0.1 eV. The transitions between bands are smeared by 0.1 eV, and their lifetimes, which would smooth peaks and dips, are left out.", "A reflectance is a flat surface's at normal incidence, and the colour is that of its mirror reflection in daylight. They and ε are means over polarisations. The film is free-standing and has that mean ε, and the sunlight is AM1.5G. The sphere is far smaller than the wavelength, and a value for a range is a mean over photon energy.", "r²SCAN puts the filled d bands of Ag and Au too high, so any transitions from them begin too low, in a true metal by some tenths of an eV.", "The lowest plasmon is taken as the first energy at which ε₁ rises through zero with an ε₂ under 2, or under 5 if that zero is sharp."], "values": {"unscreened_plasma_energy_of_free_electrons_eV": 8.25, "least_unscreened_plasma_energy_over_polarisations_eV": 7.87, "polarisation_of_plasmon_and_onset": "none, as they are those of the mean ε", "lowest_plasmon_eV": null, "interband_onset_eV": null, "reflectance_percent": {"450 nm": 70, "550 nm": 77, "633 nm": 81, "650 nm": 82}, "permittivity_at_633_nm": {"ε1": -19, "ε2": 10}, "interband_ε2": {"0.5 eV": 34, "0.75 eV": 29, "1 eV": 28, "1.25 eV": 25, "1.5 eV": 16, "2 eV": 9.1, "3 eV": 5.1, "5 eV": 4.6}, "plasmonic_quality_−ε1/ε2_at_633_nm": 1.8, "colour_CIELAB": {"L*": 91, "a*": -1, "b*": 6, "C*": 6}, "sunlight_absorbed_by_an_opaque_piece_percent": 19, "daylight_through_a_10_nm_film_percent": 32, "width_of_hyperbolic_range_eV": 0.0, "absorption_of_a_small_sphere_in_water_um2_per_um3": {"400 to 700 nm": 21, "700 to 1350 nm": 2.2}, "mean_interband_ε2_from_800_to_2500_nm": 26}, "structure": {"cell": {"a": 3.975, "c": 4.302}, "sites": [["Ag", "2e", 0, 0.5, 0.5], ["Au", "1a", 0, 0, 0], ["Ga", "1c", 0.5, 0.5, 0]], "relaxed_in": "r²SCAN", "starting_structure": "a calculated one from the Alexandria database"}, "ground_state": {"method": "r²SCAN", "program": "dft", "energy_above_hull_meV_per_atom": 73, "magnetic_order": "none"}, "notes_on_the_results": {"notes": ["The free electrons' plasma energy is 8.25 eV (8.4 across c and 7.9 along c). The mean ε₁ first rises through zero at 8.69 eV, but with an ε₂ of 2.4 that is too damped to count as a plasmon. With such a loss a zero counts only if its width is under a fifth of its energy, and this one's width is 8.50 eV. The mean ε has no plasmon up to 23 eV.", "The mean ε₂ of the transitions between bands is already over 1 at 0.3 eV, the lowest energy that is looked at, so no onset is given.", "At 633 nm, by axis, ε is −21 + 8.2i across c and −14 + 14i along c. Depending on the polarisation, it reflects 86% across c and 71% along c, a contrast of 15 points.", "The absorption of a small sphere of it in water has no strong, clear peak between 0.5 and 5 eV, but rises to 94 μm² per μm³ by 5 eV. The sphere's plasmon needs ε₁ near −3.5 and a small ε₂."]}, "run_times": {"this_property": ["r²SCAN single point with independent-particle optics (4 atoms, 864 k-points, 58 bands, k·p interpolation between the k-points): 37 s on 4 vCPUs (Intel Xeon)."]}}